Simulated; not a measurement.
{"formula": "YbAg3Cl6", "space_group": "P-1", "property": "effective masses", "method": {"name": "r²SCAN+rVV10 without spin–orbit coupling or phonons, as the bare bands' conductivity masses, averaged over each edge's carriers at 300 K", "program": "The DFT code and BoltzTraP2 26.3.1"}, "notes": ["A carrier's mass is the harmonic mean over directions.", "The distance to the next band is the least at one k-point, among the states within 0.1 eV of the edge.", "Spin–orbit coupling on its heavy atoms can change the masses markedly.", "The moments are held in their order, which a real crystal may have lost at 300 K. Another order, even of nearly the same energy, can halve or double a heavy mass.", "The remaining notes are on the crystal's structure and ground state.", "r²SCAN binds trivalent Yb too weakly, by about 0.6 eV for each Yb atom beyond its usual error, and divalent YbCl₂ by 0.4, in our tests against measurement. It also puts Yb's filled 4f levels too high, which narrows the gap of a compound of divalent Yb or closes it.", "Beside the open 4f shell of trivalent Ce, Eu or Yb, the gap in r²SCAN+rVV10 usually opens at the 4f levels, and was 4 to 8 times too narrow in our tests on five oxides.", "r²SCAN+rVV10 can choose the wrong magnetic order, or give one to a crystal that really has none."], "caution": "Some of these results are doubtful; see the notes after them.", "values": {"electron_mass_mₑ": 7.3, "electron_masses_by_direction_mₑ": {"at 5° from [101]": 2.9, "at 7° from [1−10]": 27, "at 9° from [01−1]": 33}, "electron_density_of_states_mass_mₑ": 9.1, "effective_density_of_conduction_states_at_300_K_per_cm3": 6.9e+20, "distance_to_the_next_conduction_band_of_its_spin_eV": 3.25, "hole_mass_mₑ": 4.2, "hole_masses_by_direction_mₑ": {"at 12° from [11−1]": 2.8, "at 25° from [1−10]": 4.4, "at 20° from the normal to the ab plane": 7.5}, "hole_density_of_states_mass_mₑ": 4.6, "effective_density_of_valence_states_at_300_K_per_cm3": 2.5e+20, "distance_to_the_next_valence_band_of_its_spin_eV": 0.0}, "structure": {"cell": {"a": 6.782, "b": 6.743, "c": 7.159, "alpha": 63.16, "beta": 90.77, "gamma": 60.27}, "sites": [["Ag", "1a", 0, 0, 0], ["Ag", "2i", 0.307, 0.3907, 0.9162], ["Yb", "1f", 0.5, 0, 0.5], ["Cl", "2i", 0.1104, 0.149, 0.2487], ["Cl", "2i", 0.2609, 0.1369, 0.7524], ["Cl", "2i", 0.3973, 0.4857, 0.2472]], "relaxed_in": "r²SCAN+rVV10", "starting_structure": "a calculated one from the Alexandria database"}, "ground_state": {"method": "r²SCAN+rVV10", "program": "dft", "energy_above_hull_meV_per_atom": 4, "magnetic_order": "antiferromagnetic"}, "notes_on_the_results": {"notes": ["The gap of these bands, 0.13 eV, is well under HSE06's, 2.19, so their edges may be other states than the real ones, or have other shapes.", "The magnetic cell is twice as large as the crystal's primitive cell. That folds the bands, so the next band can be the same one, brought from another wavevector."], "on_the_method": {"known_error": "We have no test on magnets or on bands as narrow as its electrons' and holes', whose masses depend strongly on the functional, and whose real carriers often hop as small polarons."}}, "run_times": {"this_property": ["r²SCAN+rVV10 single point with band energies, 10 runs (20 atoms, 192 k-points, spin-polarised): from 82 s (bands at 56 k-points) to 4.4 min (bands at 160 k-points) on 16 vCPUs (Intel Xeon), summing to 28 min.", "BoltzTraP2, band interpolation and Boltzmann transport (20 atoms, 22 bands, 588 irreducible k-points): 13 s on 4 vCPUs (AMD EPYC).", "Together these used 7.4 vCPU-hours."]}}